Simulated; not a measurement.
{"formula": "Fe(SCN)2", "space_group": "C2/m", "property": "magnetic ordering temperature, exchange couplings and magnons", "method": {"name": "r²SCAN+rVV10 fit to collinear orders' energies, with a classical Monte Carlo", "program": "The DFT code and UppASD 6.0.2", "known_error": "On insulators in our tests, it came within a quarter of the measured ordering temperature for 8 of 17, and was mostly too high."}, "notes": ["These values belong to the calculated collinear order, which may well not be the real one, and another order would have others.", "The couplings are from the energies of collinear orders, with the relaxed crystal held. 18 runs were made, in cells of up to 28 atoms. The k-meshes have 45 to 108 points. The order's distortion, which is averaged out of the structure, is left out of these runs too. It lowers the calculated order, so the model can understate that order's stability and its ordering temperature.", "The Curie–Weiss temperature is much rougher than an ordering temperature, and can have the wrong sign where couplings compete.", "A coupling's neighbours are the number of such pairs that an atom of its first site has, on average.", "With the same couplings, quantum spins S would have mean-field and Curie–Weiss temperatures (S + 1)/S times as large as these classical ones.", "For Cr, Mn, Fe and Ni, r²SCAN's couplings are about 1.2 to 2.2 times too strong (judging by Alaei et al., arXiv:2504.15764). Classical spins order too low, which partly hides that in the temperature.", "The remaining notes are on the crystal's structure and ground state.", "Without a U, the gap in r²SCAN+rVV10 of a compound with moments on an open d shell can be several times too narrow.", "r²SCAN+rVV10 can choose the wrong magnetic order, or give one to a crystal that really has none."], "caution": "Some of these results are doubtful; see the notes after them.", "structure": {"cell": {"a": 10.538, "b": 3.7, "c": 6.096, "beta": 104.9}, "sites": [["Fe", "2a", 0, 0, 0], ["C", "4i", 0.2387, 0, 0.7837], ["N", "4i", 0.1373, 0, 0.8283], ["S", "4i", 0.3826, 0, 0.7266]], "relaxed_in": "r²SCAN+rVV10", "starting_structure": "a measured one from the Crystallography Open Database"}, "values": {"neel_temperature_K": null, "mean_field_temperature_K": null, "curie_weiss_temperature_K": -60, "model_keeps_the_order": null, "magnon_bandwidth_meV": null, "mean_spins_with_what_they_induce_μB": {"Fe": 4.0}, "chief_couplings": [{"pair": "Fe–Fe", "distance_Å": 3.7, "neighbours": 2, "spins": "opposed", "J_meV": -8.3}, {"pair": "Fe–Fe", "distance_Å": 5.58, "neighbours": 4, "spins": "half opposed", "J_meV": 1.3}, {"pair": "Fe–Fe", "distance_Å": 7.2, "neighbours": 4, "spins": "half opposed", "J_meV": -0.47}, {"pair": "Fe–Fe", "distance_Å": 7.4, "neighbours": 2, "spins": "parallel", "J_meV": -1.0}]}, "measured": ["The measured magnetic order is antiferromagnetic, at 10 K, by neutron diffraction, on a powder (Bassey et al., arXiv:2003.03448, 2020).", "The measured Néel temperature is 78.4 K, by magnetic susceptibility, on a powder (Bassey et al., arXiv:2003.03448, 2020).", "A real order can be non-collinear, or repeat over a longer distance than any of the few arrangements that are calculated."], "ground_state": {"method": "r²SCAN+rVV10", "program": "dft", "energy_above_hull_meV_per_atom": 365, "magnetic_order": "antiferromagnetic"}, "notes_on_the_results": {"notes": ["They are fitted to E = −Σ J e·e over pairs of unit vectors, so a positive J favours parallel spins. There are 6 couplings, out to 7.4 Å, which take in those of longer bonds. Of the couplings, 2 are too small to tell from none, and taken as none. The fit misses the energies by 0.70 meV per spin, where those energies span 21 meV per spin. So large a misfit could hide weak couplings that matter, so the results are rough.", "All of one atom's couplings add up to: Fe +14.7 meV. In such a sum each counts as positive where it favours this order. In the model, parallel spins lie 15 meV per spin above this order, with the structure held.", "Cooled in UppASD, the model ends in a spiral or canted state, 0.33 meV per spin below this order. That gain is 4.3% of the cooled state's energy. In that state the Fe–Fe pairs at 5.58 Å that are opposed in this order have a mean cosine of +0.21, and the Fe–Fe pairs at 5.58 Å that are parallel in this order have a mean cosine of +0.17. The gain is under twice what the fit misses its own energies by, so it doesn't show which state is really lower.", "In a classical Monte Carlo (UppASD) the cooled state orders at 11 K, against 59 K in mean field. Since that state isn't the collinear order that was calculated, neither of its temperatures is given as a value.", "The remaining notes are on the crystal's structure and ground state.", "In its magnetic order, a distortion shifts atoms by up to 0.01 Å, which is averaged out in the structure that is given."]}, "run_times": {"this_property": ["r²SCAN+rVV10 single point, 18 runs (spin-polarised): from 6 s (14 atoms, 90 k-points) to 23 s (28 atoms, 50 k-points) on 16 vCPUs (AMD EPYC), summing to 4.3 min.", "UppASD, classical Heisenberg Monte Carlo temperature scan with the model's ground state (2 spins and 12 couplings per cell, supercells of some thousands of spins): 37 s on 16 vCPUs (AMD EPYC).", "Together these used 78 vCPU-minutes."]}}